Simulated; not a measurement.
{"material": "A free film of polar orthorhombic (Pca2₁) ZrO2 with (001) faces, 6 layers of cations thick, at +3% biaxial strain, with 1 × (OH⁻ added on the polarisation's positive face and H⁺ added on its negative one) in the cell", "series": ["A free film of polar orthorhombic (Pca2₁) ZrO2 with (001) faces, 6 layers of cations thick, with 1 × (OH⁻ added on the polarisation's positive face and H⁺ added on its negative one) in the cell. What changes is the strain.", "A free film of polar orthorhombic (Pca2₁) ZrO2 with (001) faces, 6 layers of cations thick, at +3% biaxial strain. What changes is what cancels the polarisation's bound charge.", "A free film of a compound in the phase polar orthorhombic (Pca2₁) with (001) faces, 6 layers of cations thick, at +3% biaxial strain, with 1 × (OH⁻ added on the polarisation's positive face and H⁺ added on its negative one) in the cell. What changes is the compound."], "method": "Plane-wave PAW DFT in VASP 6.6.1, with static nuclei and a 600 eV cutoff, on a neutral periodic film of Zr12O25H2 with 14 Å of vacuum and a dipole correction. It was cut from the crystal's r²SCAN+rVV10 structure (indexed on a cell of 5.273, 5.062 and 5.085 Å at 90.0°, 90.0° and 90.0°), with a face of 5.214 × 5.431 Å at 90.0°. Energies are on a 2×2 k-mesh that is shifted off Γ. Levels are on a 2×2 one with Γ, which can miss a band's edge, and so are HSE06's energies, as differences from r²SCAN+rVV10's. One-shot HSE06 is HSE06's energy and levels on r²SCAN+rVV10's orbitals, without self-consistency. There is no vibrational energy, substrate or electrode. The learned potential PET-MAD, with an electrostatic term of ours, relaxed 792 arrangements of a face on 1 cut of the crystal, with the inside held, and then 36 whole films. It also relaxed 2 starts made from the forms that like films take at another thickness or strain, in a smaller cell or in a like compound. With steps from PET-MAD, r²SCAN+rVV10 relaxed 4 structures, and this is the lowest that keeps the phase. The others ended +0.00, +0.06 and +0.14 eV from it. No larger cell was searched, and no other phase unless this film or a like one fell into it. Every atom was free, with no symmetry. The other functionals' values are single points on that structure and on its crystal's. By our own marks, a film keeps its phase if at most a twentieth of its middle layers' bonds break, as few are new, and as vectors they lie within 0.35 Å of the crystal's on average. A bond that moves by over 1.2 Å counts as broken.", "known_errors": ["We have no measured energy for this sort of ending.", "The crystals' ionisation energies in HSE06, one-shot or self-consistent, against 9 from photoemission on oxides and GaN: 7% off on average (our mark is 10%), and 3 are too large in size; the changes between them are 71% off (mark 50%), and 24 of 27 go the right way. This missed our marks.", "A search with twice the effort, from another seed, found a lower form, by over 0.02 J/m², in 3 of 34 films with an ending or moved ions that keep their phase. The largest gain was 0.09 J/m², or 8% of their mean surface energy.", "The records give the forms so found, but a film with no such start may have missed as much.", "With hydrogen on the faces, the levels depend on which of several nearly tied arrangements is lowest. In 33 of our first 94 watered films with several forms, those within 0.1 eV of each other differed by over 0.5 eV in the vacuum's step, and by up to 1.9 eV, or 30% of an ionisation energy.", "In PBEsol, Quantum ESPRESSO's energies for each area differ from VASP's by 1.1% on average, in 82 of our bare films.", "On average over the 319 of our bare ZrO2 films that had both, one-shot HSE06 differs from self-consistent HSE06 by 0.2% in the energy for each area, +0.05 eV (+0.6%) in the ionisation energy and +0.12 eV (+2.4%) in the gap."], "doubts": ["Some of these results are doubtful; see the notes after them."], "thickness_at_the_crystal's_density_nm": 1.5, "r²SCAN+rVV10_phase": "Of the 42 bonds that its middle has as cut, it has broken 0, and it has made 0 new. As vectors they lie 0.14 Å from the crystal's. The coordination there is 6.6. So it keeps its phase.", "energies": {"about": "The film's energy over that of its crystal under the same strain and the gases, for the area of its two faces, so it's their mean. The cell takes up 1 H2O, as free molecules at 0 K.", "excess_energy_J_per_m2": {"r²SCAN+rVV10": 1.369, "r²SCAN": 1.203, "PBEsol": 1.114, "LDA": 1.204, "one-shot HSE06": 1.151, "HSE06": 1.149, "spread_as_percent_of_the_main_value": 19}, "the_compound's_usual_phase": "monoclinic (P2₁/c)", "the_film's_energy_over_that_phase's_crystal_and_the_gases_meV_per_cation": {"r²SCAN+rVV10": 514.8, "r²SCAN": 467.1, "PBEsol": 466.6, "LDA": 522.2, "one-shot HSE06": 482.4, "HSE06": 481.8}, "its_own_crystal's_part_of_that_meV_per_cation": {"r²SCAN+rVV10": 111.5, "r²SCAN": 112.7, "PBEsol": 138.3, "LDA": 167.6, "one-shot HSE06": 143.3, "HSE06": 143.4}, "energy_of_the_change_from_the_bare_film_eV": {"for": "each pair of charges", "r²SCAN+rVV10": -0.715, "r²SCAN": -0.457, "PBEsol": -0.11, "LDA": -0.389, "one-shot HSE06": 0.006, "HSE06": 0.009, "methods_agree_on_the_sign": "too close to tell"}}, "r²SCAN+rVV10_stress": {"about": "The film's stress beyond its crystal's, as the mean of its two faces. It's positive where a face would shrink, and x is along the cell's first axis.", "excess_stress_N_per_m": {"xx": 0.98, "yy": 0.07, "xy": 2.31}, "the_crystal's_own_GPa": {"xx": 11.94, "yy": 10.05, "xy": -0.01}}, "r²SCAN+rVV10_polarisation": {"the_crystal's_bound_charge_by_formal_charges": "0.78 e on each face of the cell (44 μC/cm²), positive on the bottom", "opposite_charge_of_the_moved_ions_e": 1, "cations'_mean_shift_against_the_anions_along_x_y_and_the_normal_A": {"in_the_crystal": [0.0, 0.0, -0.243], "in_the_film's_middle": [0.012, -0.004, -0.323]}, "about_that_shift": "The film's is the crystal's, plus the mean change in each middle cation's offset from the centre of the 8 anions that are its nearest in the unstrained crystal.", "that_shift_in_the_middle_along_the_crystal's_as_percent_of_it": 133}, "levels_eV": {"the_top's_vacuum_over_the_bottom's": {"r²SCAN+rVV10": -0.49, "r²SCAN": -0.49, "PBEsol": -0.51, "LDA": -0.51, "HSE06": -0.54}, "about_the_edges": "Against the vacuum beside each face. The film's own edges are its last filled and first empty levels, wherever in the film they lie. The crystal's edges are those of the bulk, placed by the mean potential at the middle layers' cations, so they leave out surface states and confinement.", "the_film's_own_edges": {"r²SCAN+rVV10": {"top": {"ionisation_energy": 6.24, "electron_affinity": 2.28}, "bottom": {"ionisation_energy": 6.74, "electron_affinity": 2.77}, "gap": 3.96}, "one-shot HSE06": {"top": {"ionisation_energy": 7.0, "electron_affinity": 1.88}, "bottom": {"ionisation_energy": 7.5, "electron_affinity": 2.37}, "gap": 5.12}, "HSE06": {"top": {"ionisation_energy": 6.95, "electron_affinity": 1.94}, "bottom": {"ionisation_energy": 7.49, "electron_affinity": 2.48}, "gap": 5.01}}, "the_crystal's_edges": {"r²SCAN+rVV10": {"top": {"ionisation_energy": 6.35, "electron_affinity": 1.93}, "bottom": {"ionisation_energy": 6.85, "electron_affinity": 2.42}, "gap": 4.43}, "one-shot HSE06": {"top": {"ionisation_energy": 7.09, "electron_affinity": 1.43}, "bottom": {"ionisation_energy": 7.58, "electron_affinity": 1.92}, "gap": 5.66}, "HSE06": {"top": {"ionisation_energy": 7.0, "electron_affinity": 1.46}, "bottom": {"ionisation_energy": 7.54, "electron_affinity": 2.0}, "gap": 5.55}}}, "r²SCAN+rVV10_structure": {"about": "Coordinations are Hoppe's effective ones, with their weighted bond lengths. An anion's charge is Bader's, with its hydrogens'. A face's anions are those down to 1.2 Å under its outer layer of cations.", "space_group_within_0.05_A": "P1", "its_cut_leaves_two_like_faces": false, "the_crystal": {"coordination": 6.4, "bond_A": 2.158, "bader_charge_e": 2.68, "anions": ["4 O on 3 cations at 2.14 Å, -1.33 e", "4 O on 4 cations at 2.24 Å, -1.34 e"]}, "layers_of_cations_from_the_top": {"coordination": [5.5, 6.0, 6.7, 6.6, 6.8, 5.4], "bond_A": [2.124, 2.146, 2.17, 2.17, 2.177, 2.104], "bader_charge_e": [2.63, 2.67, 2.68, 2.68, 2.68, 2.64]}, "spacings_between_them_A": [2.439, 2.536, 2.467, 2.462, 2.361], "their_changes_from_the_crystal's_percent": [-2.5, 1.4, -1.4, -1.6, -5.6], "each_face's_anions_and_any_foreign_ones_inside": {"top": ["1 O on 2 cations at 2.02 Å, -1.23 e", "2 O on 3 cations at 2.21 Å, -1.35 e", "1 O on 4 cations at 2.21 Å, -1.34 e", "1 OH on 2 cations at 2.22 Å, -0.69 e"], "bottom": ["1 O on 2 cations at 2.06 Å, -1.31 e", "1 O on 3 cations at 2.18 Å, -1.27 e", "1 O on 4 cations at 2.27 Å, -1.37 e", "1 OH on 2 cations at 2.30 Å, -0.72 e"]}, "cell_A": [[5.214, 0.0, 0.0], [0.0, 5.431, 0.0], [0.0, 0.0, 29.7]], "fractional_positions": {"H": "0.5715 0.3707 0.7637; 0.2829 0.3826 0.2363", "O": "0.4937 0.2703 0.7407; 0.5091 0.7575 0.7359; 0.0542 0.8369 0.6787; 0.9418 0.3430 0.6780; 0.4627 0.2043 0.6574; 0.5327 0.7108 0.6524; 0.0723 0.6213 0.5923; 0.9329 0.1168 0.5918; 0.4747 0.2789 0.5740; 0.5212 0.7847 0.5702; 0.9316 0.3646 0.5089; 0.0729 0.8637 0.5086; 0.4648 0.2199 0.4896; 0.5381 0.7205 0.4869; 0.0830 0.6191 0.4280; 0.9227 0.1194 0.4263; 0.4631 0.2671 0.4069; 0.5346 0.7678 0.4015; 0.8962 0.3941 0.3493; 0.0777 0.8720 0.3487; 0.4312 0.2292 0.3253; 0.5106 0.7251 0.3128; 0.8727 0.1035 0.2802; 0.0414 0.6338 0.2626; 0.4175 0.2602 0.2411", "Zr": "0.7026 0.9874 0.6978; 0.2975 0.5207 0.6958; 0.7624 0.4432 0.6164; 0.2634 0.9595 0.6130; 0.2735 0.5259 0.5295; 0.7348 0.0253 0.5291; 0.7420 0.4606 0.4464; 0.2639 0.9629 0.4461; 0.2628 0.5260 0.3646; 0.7272 0.0361 0.3621; 0.2194 0.9633 0.2844; 0.7329 0.4436 0.2833"}}, "notes_on_the_results": {"doubts": ["By formal charges, the crystal's polarisation and any moved ions leave over 11 μC/cm² on each face. So its energy and stress include those of the field and the changed polarisation throughout it, and aren't its faces' own.", "The bare film leaves this phase, so the energy of the change from it includes that, and is only rough. "]}, "run_times": ["a crystal's r²SCAN+rVV10 relaxation in VASP, with steps from PET-MAD, 11 runs (12 to 24 atoms): 274 to 1,537 s each on 16 vCPUs (AMD EPYC, Intel Xeon).", "a search of the faces with the learned potential PET-MAD, 5 runs (36 to 39 atoms): 186 to 421 s each on 16 vCPUs (AMD EPYC, Intel Xeon).", "a film's r²SCAN+rVV10 relaxation in VASP, with steps from PET-MAD, 13 runs (36 to 39 atoms): 536 to 2,300 s each on 16 vCPUs (AMD EPYC, Intel Xeon).", "relaxations with the learned potential PET-MAD, 3 runs (36 to 39 atoms): 41 to 63 s each on 8 vCPUs (AMD EPYC, Intel Xeon).", "a film's single points in VASP, in r²SCAN+rVV10, r²SCAN, PBEsol and the LDA, with Bader's charges by critic2, 2 runs (36 to 39 atoms): 567 to 665 s each on 16 vCPUs (AMD EPYC).", "a film's one-shot HSE06 single point in VASP, after one in r²SCAN+rVV10, 2 runs (36 to 39 atoms): 454 to 464 s each on 16 vCPUs (AMD EPYC).", "a film's HSE06 single point in VASP, after one in r²SCAN+rVV10, 2 runs (36 to 39 atoms): 1,760 to 3,539 s each on 32 vCPUs (Intel Xeon).", "a crystal's single points in VASP, in r²SCAN+rVV10, r²SCAN, PBEsol and the LDA, with Bader's charges by critic2, 2 runs (12 atoms): 222 to 232 s each on 8 vCPUs (AMD EPYC, Intel Xeon).", "a crystal's one-shot HSE06 single point in VASP, after one in r²SCAN+rVV10, 4 runs (12 atoms): 152 to 197 s each on 8 vCPUs (AMD EPYC).", "a crystal's HSE06 single point in VASP, after one in r²SCAN+rVV10, 2 runs (12 atoms): 718 to 1,018 s each on 16 vCPUs (AMD EPYC).", "a crystal's single points in VASP, in r²SCAN+rVV10, r²SCAN, PBEsol and the LDA, with Bader's charges by critic2, 2 runs (12 atoms): 179 to 240 s each on 16 vCPUs (AMD EPYC).", "a crystal's HSE06 single point in VASP, after one in r²SCAN+rVV10, 2 runs (12 atoms): 1,148 to 1,197 s each on 32 vCPUs (AMD EPYC).", "a crystal's r²SCAN+rVV10 relaxation in VASP, with steps from PET-MAD, 2 runs (12 atoms): 330 to 446 s each on 8 vCPUs (Intel Xeon).", "a molecule's r²SCAN+rVV10 relaxation in VASP, and its single points in the other functionals (3 atoms): 457 s on 16 vCPUs (AMD EPYC)."]}